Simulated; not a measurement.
{"formula": "Y7O6F9", "space_group": "C2", "property": "elastic stiffness", "method": {"name": "r²SCAN, from the stresses under small strains with the atoms relaxed, at 0 K", "program": "dft", "known_error": "In our tests of r²SCAN on semiconductors and insulators without moments, the bulk modulus was typically 6% from the measured one (167 crystals), and the shear modulus 4%, mostly too high (57)."}, "notes": ["The remaining notes are on the crystal's structure and ground state.", "The gap in r²SCAN is typically 20 to 30% too narrow, by our tests."], "caution": "Some of these results are doubtful; see the notes after them.", "structure": {"cell": {"a": 38.525, "b": 5.526, "c": 5.437, "beta": 90.17}, "sites": [["Y", "4c", 0.0352, 0.0018, 0.2102], ["Y", "4c", 0.0352, 0.5028, 0.7912], ["Y", "4c", 0.1063, 0.0326, 0.7995], ["Y", "4c", 0.1061, 0.5282, 0.2069], ["Y", "4c", 0.1764, 0.5, 0.7887], ["Y", "4c", 0.1771, 0.9743, 0.2112], ["Y", "4c", 0.2495, 0.0494, 0.7761], ["O", "2a", 0, 0.2408, 0], ["O", "2a", 0, 0.7405, 0], ["O", "4c", 0.0718, 0.2768, 0.0186], ["O", "4c", 0.0716, 0.7773, 0.9849], ["O", "4c", 0.1431, 0.7519, 0.976], ["O", "4c", 0.1451, 0.2517, 0.0319], ["O", "4c", 0.216, 0.7701, 0.9618], ["F", "2b", 0, 0.3201, 0.5], ["F", "2b", 0, 0.8191, 0.5], ["F", "4c", 0.0658, 0.1769, 0.5291], ["F", "4c", 0.0659, 0.678, 0.4732], ["F", "4c", 0.1306, 0.3685, 0.5575], ["F", "4c", 0.1325, 0.8609, 0.4572], ["F", "4c", 0.1941, 0.6153, 0.4074], ["F", "4c", 0.1947, 0.132, 0.5932], ["F", "4c", 0.2144, 0.2703, 0.047], ["F", "4c", 0.2498, 0.4238, 0.6127]], "relaxed_in": "r²SCAN", "starting_structure": "a calculated one from the Materials Project"}, "values": {"bulk_modulus_GPa": null, "shear_modulus_GPa": null, "young_modulus_GPa": null, "poisson_ratio": null, "elastically_stable": null, "elastic_constants_GPa": null, "density_g_per_cm3": 5.1}, "ground_state": {"method": "r²SCAN", "program": "dft", "energy_above_hull_meV_per_atom": 13, "magnetic_order": "none"}, "notes_on_the_results": {"notes": ["A strain of about 1% moves atoms by up to 0.54 Å, too far for the stresses to be taken as linear in it, so there are no reliable elastic constants. The crystal is very soft along that motion, or unstable. Atoms of the site F6, counting that element's sites in the structure's order, move furthest, one of them roughly along [122], under the strain ε₅ = +1.5%, ε₆ = −1.5% (x along a and y in the plane of a and b).", "A linear fit to the stresses all the same gives, in GPa, C₁₁ = 233, C₁₂ = 55.3, C₁₃ = 78.4, C₂₂ = 208, C₂₃ = 75.6, C₃₃ = 218, C₄₄ = 35.6, C₅₅ = 47.0, C₆₆ = 55.8, C₁₅ = 0.1, C₂₅ = 1.0, C₃₅ = 0.9, C₄₆ = −3.3 (atoms relaxed under strains of about 1%, x along a and y in the plane of a and b). Hill's mean of those gives a bulk modulus of 119 GPa and a shear modulus of 55.3 GPa. These numbers may be far off, and don't count as results."]}, "run_times": {"this_property": ["r²SCAN relaxation in a fixed cell for the elastic constants, 8 runs (44 atoms, 42 k-points): from 97 s (6 steps) to 6.4 min (12 steps) on 16 vCPUs (Intel Xeon), summing to 31 min."]}}